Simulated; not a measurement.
{"formula": "CaHf2Rh3", "space_group": "P4/mmm", "property": "surface energy and work function", "of": {"face": "(1 0 0)", "terminations": ["3 Rh, with CaHf2 at 1.62 Å beneath it as cut", "CaHf2, with 3 Rh at 1.62 Å beneath it as cut"]}, "method": {"name": "r²SCAN on a slab", "program": "dft", "known_error": "In our r²SCAN tests, work functions were 0.2 eV too low on average and up to 0.7 (37 faces of 16 crystals), and five elements' mean surface energies within 21% of measurement; compounds' are untested."}, "notes": ["The surface stress is rough: in our test on one face of a metal, it went from 0.8 to 1.9 N/m with the mesh and the thickness.", "The slab's two sides differ, so its energy and stress are their means, and any pair of numbers is in the order of the terminations.", "The slab is bare and stoichiometric. A learned potential (PET-OMat) chose its cut and starting positions, from which r²SCAN relaxed it, with its middle held. A reconstruction may have been missed, and no other thickness was tried.", "The values leave out spin–orbit coupling."], "values": {"mean_surface_energy_J_per_m2": 2.14, "work_function_eV": [3.96, 3.59], "mean_tensile_surface_stress_averaged_over_directions_N_per_m": -0.5, "outer_atoms_move_out_from_slab_middle_A": [{"Rh": {"least": -0.47, "greatest": -0.35}}, {"Ca": 0.07, "Hf": -0.11}]}, "structure": {"cell": {"a": 3.243, "c": 10.481}, "sites": [["Ca", "1a", 0, 0, 0], ["Hf", "2g", 0, 0, 0.3387], ["Rh", "1d", 0.5, 0.5, 0.5], ["Rh", "2h", 0.5, 0.5, 0.2042]], "relaxed_in": "r²SCAN", "starting_structure": "a calculated one from the Open Quantum Materials Database", "slab": {"atoms": 30, "thickness_A": 16.2, "surface_cell": {"a": 3.24, "b": 10.48, "gamma": 90.0}}}, "ground_state": {"method": "r²SCAN", "program": "dft", "energy_above_hull_meV_per_atom": 0, "magnetic_order": "none"}, "notes_on_the_results": {"notes": ["The cut breaks 23.5 Hf–Rh (2.69 to 2.85 Å), 11.8 Ca–Rh (3.14 Å), 8.8 Rh–Rh (3.24 Å), 5.9 Hf–Hf (3.24 Å) and 2.9 Ca–Ca (3.24 Å) bonds per nm², for the two new faces together.", "Another cut of this face gives 1.89 J/m².", "Another cut of this face gives 2.07 J/m²."]}, "run_times": {"this_property": ["The learned potential PET-OMat, first guess at the structure, which DFT may not use (6 atoms): 6 s on 4 vCPUs (AMD EPYC).", "The learned potential PET-OMat, screening and relaxations of candidate slabs, 3 runs (at most 112 atoms): from 48 s (1 face) to 3.0 min (14 faces) on 16 vCPUs, summing to 4.8 min.", "r²SCAN relaxation in a fixed cell, 6 runs (cell with vacuum): from 13 s (12 atoms, 64 k-points, 4 steps) to 5.8 min (60 atoms, 24 k-points, 5 steps) on 16 vCPUs (Intel Xeon), summing to 20 min.", "r²SCAN single point, 3 runs: from 74 s (12 atoms, 144 k-points, cell with vacuum) to 95 s (6 atoms, 1,785 k-points) on 4 vCPUs (Intel Xeon), summing to 4.1 min.", "r²SCAN single point, 8 runs: from 23 s (12 atoms, 1,008 k-points) to 5.0 min (60 atoms, 45 k-points, cell with vacuum) on 16 vCPUs, summing to 17 min.", "Together these used 11 vCPU-hours.", "These runs were for 6 cuts of its faces together."]}}